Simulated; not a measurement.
{"formula": "GaIrSe3", "space_group": "Pnma", "property": "electronic permittivity and Born charges", "method": {"name": "HSE06 perturbation theory, with the ions held, on the structure from r²SCAN", "program": "dft", "known_error": "In our tests of HSE06 on 19 crystals without moments, the electronic permittivity was typically 2% from the measured one, and at worst 35% too low."}, "notes": ["The indices and the reflectance, at normal incidence, hold well below the gap and above the vibrations, and the polarisability is by Clausius and Mossotti's relation. A single permittivity is a mean over directions, and the single index and the reflectance follow from the mean electronic permittivity. The principal indices are listed lowest first, and the birefringence is their spread.", "Tensors have x along a and y in the plane of a and b, and a Born tensor is that of the atom at its site's listed position, with a row for each direction of the field. An element's sites are numbered in the structure's order.", "The structure's stability wasn't tested in HSE06.", "The values leave out spin–orbit coupling.", "The remaining notes are on the crystal's structure and ground state.", "The gap in r²SCAN is typically 20 to 30% too narrow, by our tests."], "caution": "Some of these results are doubtful; see the notes after them.", "values": {"electronic_permittivity": 7.66, "refractive_index": 2.77, "principal_refractive_indices": [2.559, 2.712, 3.013], "birefringence": 0.454, "reflectance_below_the_gap": 0.22, "electronic_polarisability_Å3_per_formula_unit": 20.2, "electronic_permittivity_tensor": [[6.55, 0, 0], [0, 9.08, 0], [0, 0, 7.36]], "born_charges_e": [{"site": "Ga", "mean": 2.38, "tensor": [[2.29, 0, -1.77], [0, 2.65, 0], [-1.88, 0, 2.2]]}, {"site": "Ir", "mean": -0.16, "tensor": [[-0.7, 0, 0.24], [0, 0.77, 0], [0.46, 0, -0.54]]}, {"site": "Se1", "mean": -0.63, "tensor": [[-0.56, 0, 0.16], [0, -1.12, 0], [0.31, 0, -0.21]]}, {"site": "Se2", "mean": -1.24, "tensor": [[-0.63, 0, -0.46], [0, -1.88, 0], [-0.39, 0, -1.22]]}, {"site": "Se3", "mean": -0.35, "tensor": [[-0.4, 0, 0.38], [0, -0.42, 0], [0.45, 0, -0.23]]}]}, "structure": {"cell": {"a": 10.218, "b": 3.805, "c": 12.641}, "sites": [["Ga", "4c", 0.2481, 0.25, 0.2077], ["Ir", "4c", 0.4035, 0.25, 0.8945], ["Se", "4c", 0.2605, 0.25, 0.3979], ["Se", "4c", 0.3981, 0.25, 0.6947], ["Se", "4c", 0.4392, 0.25, 0.0905]], "relaxed_in": "r²SCAN", "starting_structure": "a guess, made by putting other elements into another crystal's structure, and relaxing or resizing it with learned potentials"}, "ground_state": {"method": "r²SCAN", "program": "dft", "energy_above_hull_meV_per_atom": 0, "magnetic_order": "none"}, "notes_on_the_results": {"notes": ["Those differ slightly, which adds to the error of any difference between the runs, and can by itself fail a check.", "The field's first k-mesh was too coarse, so HSE06's response is from a finer one."]}, "run_times": {"this_property": ["HSE06 single point (20 atoms, 12 k-points): 14 s on 16 vCPUs (AMD EPYC).", "HSE06 DFPT permittivity and Born charges with their ground state (20 atoms, 12 k-points): 41 min on 32 vCPUs (Intel Xeon).", "r²SCAN DFPT permittivity and Born charges with their ground state (20 atoms, 12 k-points): 4.3 min on 16 vCPUs (Intel Xeon).", "r²SCAN DFPT permittivity and Born charges with their ground state (20 atoms, 40 k-points, further k-points of its own for the field's response): 3.4 min on 16 vCPUs (Intel Xeon).", "HSE06 DFPT permittivity and Born charges with their ground state (20 atoms, 48 k-points, further k-points of its own for the field's response): 4.6 min on 32 vCPUs (AMD EPYC).", "Together these used 26 vCPU-hours."]}}